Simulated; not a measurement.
{"title": "A matched pair for the selective deposition of HfO₂: Hf(NMe₂)₄, with aniline as the inhibitor, on W(110) and on nitrided HfO₂", "precursor": "Hf(NMe₂)₄ [tetrakis(dimethylamido)hafnium]", "inhibitor": "aniline", "co-reactant": "H₂O [water]", "series": ["Selective deposition: Hf(NMe₂)₄ [tetrakis(dimethylamido)hafnium], after aniline, on two surfaces. The first is bare W(110), and the second is each member in turn"], "method": "Plane-wave PAW DFT, on periodic slabs. Learned potentials quenched any glass and proposed the poses and paths, and r²SCAN+rVV10 refined the lowest, so it gives the structures, bond lengths and charges. The other functionals' energies are single points on those structures, with hybrids only where the slab has a gap. A lower pose or path may exist, and only a few sorts of first reaction were searched. On a layer those were up to three sorts at what is left of the surface, and one attack on the inhibitor.", "known_errors": "Such calculations failed our test of whether they predict a measured selectivity. A kinetic rule, which we fixed beforehand, turned their energies into a call of growth on one surface, on the other, or with no selectivity. It was right for 22 of 50 published cases (44%), where always saying “no selectivity” is right for 25. Of the 25 selective cases it got 6 and had 3 backwards, and it called 9 of the other 25 selective. Where all the functionals agreed it was right for 19 of 38. On 24 further cases it got 11, as does that same guess. This tests the slabs, the energies and that rule together, and says nothing of any one energy's accuracy. The simpler comparisons of rates that are given here weren't tested themselves, and neither they nor the methods' agreement should be read as a forecast of whether or where a film grows. Each surface is one small, ideal patch, which is taken to stay as it is. A rate is that of the most reactive site that was found, however scarce, so a face with few such sites can seem as reactive as one with many. Steps, grain boundaries, dirt, later reactions, the precursor's decomposition in the gas and the growth of nuclei are left out, so a ratio of first steps' rates isn't a film's selectivity. This method's transition states missed our check against measurements: r²SCAN+rVV10 put 18 of 19, mostly of small molecules on silicon and metals, lower against the gas than experiments do, and was off by 0.38 eV on average (76% of their mean size, or 3.7 decades in a rate at 250 °C), and rev-vdW-DF2 by 0.30 eV (59%). A second check judged r²SCAN+rVV10's mean errors by pass marks that we fixed beforehand. Its measurements are mostly of small molecules, and its desorptions mostly of weakly bound ones, near 200 K. The 55 free-energy barriers to desorption from metals were 22% off, mostly too high, which passes, but is no better than guessing one value for all (rev-vdW-DF2 was 30% off, mostly too low, and misses). Without Au and Ag r²SCAN+rVV10's error is 32%, which would miss. The 31 on bare oxides and graphite were 18% off, which passes (rev-vdW-DF2 was 29% off, and misses). The 20 prefactors of desorption were 1.5 decades off, mostly too high, which only just passes, but is no better than guessing one value for all. The 16 free-energy barriers to a first reaction on metals were 26% off, mostly too low, which misses (rev-vdW-DF2 was 26% off, mostly too low, and misses). The 14 free-energy barriers to a layer's decomposition on metals were 51% off, mostly too high, which misses, and is no better than guessing one value for all (rev-vdW-DF2 was 50% off, and misses). The worst was four times too high, in a perfect layer that left its fragments no free site, and 3 more layers gave no value. The 10 chances that a precursor reacts at a collision were 4.2 decades off, too high in 8, which misses, and is no better than guessing one value for all (rev-vdW-DF2 was 4.0 decades off, too high in 8, and misses). About half of those references are our estimates from the dose that saturates a face, whereas the calculation is for its best site. The 12 chances that H₂ or CH₄ reacts at a collision with a metal were 1.6 decades off, too high in 12, which passes (rev-vdW-DF2 was 1.0 decades off, too high in 10, and passes). The 43 full layers' densities were 27% off, which misses. On metals the outcome was right for 42 of 43 molecules that react on heating, and 18 of 27 that leave whole, which misses. Another 5 of its slowest cases hadn't ended. No rate was checked for a precursor of Mo, Ru or Hf, on a native oxide, or for any precursor on a layer. The nitrided HfO₂ slab isn't in its lowest form. The values here count from the slab as it was prepared, unless they say otherwise. We didn't test whether a state has taken a lower form.", "definitions": "Energies are electronic ones, in eV, with no zero-point term. A binding energy, a top and a reaction energy count from the surface and the molecule apart, and are negative where they lie lower. A reaction's top is its highest saddle, or what stands in for one, and its products may lie higher still. Its barrier is that top above the whole molecule's bound state, as it's given. No barrier was searched between that state and the gas or a path's start, so the desorption barrier is taken as the binding's size. A reaction's values are those of the site where its path was followed, and its product may lie lower at another. A table of the fastest reaction's rates takes each method's own fastest at each temperature. But on a layer each reaction's way in from the gas was followed too, and gives the top where it's the harder step. A layer's loss counts from the intact layer, with any co-reactant apart. It's that of one of the better-held molecules, so a weaker one may go sooner, and the last ones later. A method that has no value for it is given r²SCAN+rVV10's in the fates. Those and the uptakes are a freshly dosed layer's, before any co-reactant. A star marks what is bound to the surface, and ·H a molecule or ligand that has taken up a hydrogen.", "rates": {"about": "Rates are by transition-state theory, from each named method's energies on r²SCAN+rVV10's structures, with a value for each temperature. The spread is the range of the methods' logarithms. rev-vdW-DF2 and optB88-vdW are close kin, so their agreement shows little. Gases are ideal, with their translation, rigid rotation, symmetry number and spin. Calculated vibrations are r²SCAN+rVV10's harmonic ones, of the whole molecule and of the surface's light atoms that it engages. A small imaginary one counts as real, and any under 50 cm⁻¹ is raised to that. Estimated vibrations come from a rule of ours, which turns a gas's rigid motions into soft vibrations and is fitted to calculated ones, so their prefactors are only typical ones. On 919 calculated states, most of them outside that fit, it misses the free energy's thermal part by 12% on average (about 13-fold in a rate at 280 °C), and by far more with bulky ligands, so it's shifted to match a like calculated state where there is one. For a bulky precursor that is bonded or reacting on an insulator's layer, that shift instead comes from fits of ours to how tightly its structure is held, made on about 4,000 calculated states. With each face left out in turn, they miss those states' thermal part by 5% on average (about threefold in a rate at 250 °C). They're less sure in the most crowded states, and at a top that is no saddle. On a conductor's layer the same fits are used, and are less sure, since they were made on insulators. They're corrected there by half of their mean miss on the clean face, for that precursor or else for others. Every site is taken to cover 0.2 nm², to match the calculated one, to ignore its neighbours and to trap each molecule that strikes it while it's empty. Desorption follows from that by detailed balance. “At once” marks a constant over kT/h, about 10¹³ s⁻¹, where this theory fails and no spread is given. A reaction's rate is how fast an unreacted site is converted for good, if that were its only reaction. A product can fall back until its by-product leaves, or until a further step uses it up, which is assumed to take a second. Only the time that a site spends unreacted is counted, so a rate can exceed that step's. A layer's group that leaves as a molecule counts as lost only once it's in the gas. An H atom that splits off an arriving molecule on a metal is assumed not to return. The rate includes the wait for a molecule, so it can't exceed the collisions, and methods that all reach that limit may still differ on the barrier. Tunnelling, other conformers and a weakly bound molecule's free gliding are left out, so the spread isn't the whole error. These are single steps on an ideal face, and not rates of growth.", "celsius": [150, 250, 350], "pressures_Pa": {"precursor": 10, "inhibitor": 100, "co-reactant": 100}}, "surfaces": {"W(110)": {"is": "bare W(110)", "work_function_eV": {"r²SCAN+rVV10": 4.99}}, "nitrided HfO₂": {"is": "aminated monoclinic HfO₂(001), with 3.8 bridging NH₂ and 3.8 bridging OH per nm²", "slab's_band_edges_from_the_vacuum_eV": {"r²SCAN+rVV10": {"highest_filled": -6.02, "lowest_empty": -1.75}, "HSE06-D3(BJ)": {"highest_filled": -6.7, "lowest_empty": -1.33}}}}, "precursor_on_the_clean_surfaces": {"W(110)": {"cell": "1.13 nm², 64 atoms before the gas, 3×3 k-points and 510 eV", "whole_molecule": {"held_by": "3 bonds between its Hf and the face's W and 3 bonds between its N and the face's W", "shortest_distances_Å": {"its Hf to the face's W": 2.97}, "its_most_stretched_bond": "Hf–N, by 7%", "bader_charge_of_the_bound_molecule_e": -0.37, "binding_energy_eV": {"r²SCAN+rVV10": -4.02, "rev-vdW-DF2": -3.41, "optB88-vdW": -3.36, "spread": "0.66 eV (16%)"}, "vibrations": "calculated", "desorption": {"log10_prefactor_per_second_at_250_C": 23.8, "log10_rate_constant_per_second": {"r²SCAN+rVV10": [-23.7, -14.6, -8.5], "rev-vdW-DF2": [-16.6, -8.8, -3.6], "optB88-vdW": [-15.9, -8.3, -3.2], "spread": [7.8, 6.3, 5.3]}}}, "fastest_reaction_by_r²SCAN+rVV10_at_250_C": {"equation": "Hf(NMe₂)₄ → C₈H₂₃HfN₄* + H*, by C–H scission", "sort": "scission of one of its C–H bonds", "lengths_at_its_top_Å": {"C–H, parting": 1.48}, "bader_charge_of_the_gas's_atoms_at_its_end_e": -1.24, "reaction_energy_eV": {"r²SCAN+rVV10": -4.89, "rev-vdW-DF2": -4.13, "optB88-vdW": -3.96, "spread": "0.93 eV (19%)"}, "vibrations": "calculated", "log10_prefactor_per_second_at_250_C": 13.2}, "other_reactions": [{"equation": "Hf(NMe₂)₄ → Hf(NMe₂)₃* + NMe₂*", "doubts": ["Some of these results are doubtful; see the notes after them."], "r²SCAN+rVV10": {"reaction_energy_eV": -4.24}, "notes_on_the_results": {"doubts": ["At 250 °C its product mostly falls back.", "One of its bonds parts where no saddle was located, so its saddle is that of another stage."]}}]}, "nitrided HfO₂": {"cell": "1.06 nm², 128 atoms before the gas, 1×1 k-points and 540 eV", "doubts": ["Some of these results are doubtful; see the notes after them."], "whole_molecule": {"held_by": "1 bond between its Hf and the face's O, 1 bond between its N and the face's Hf and 1 bond between its Hf and the face's N", "shortest_distances_Å": {"its Hf to the face's O": 2.12, "its N to the face's Hf": 2.39, "its Hf to the face's N": 2.75}, "its_most_stretched_bond": "Hf–N, by 18%", "bader_charge_of_the_bound_molecule_e": 0.0, "binding_energy_eV": {"r²SCAN+rVV10": -1.55, "rev-vdW-DF2": -0.96, "optB88-vdW": -1.37, "HSE06-D3(BJ)": -1.67, "ωB97M-V": -1.86, "spread": "0.90 eV (58%)"}, "vibrations": "calculated", "desorption": {"log10_prefactor_per_second_at_250_C": 23.9, "log10_rate_constant_per_second": {"r²SCAN+rVV10": [7.2, 10.4, 12.5], "rev-vdW-DF2": ["at once", "at once", "at once"], "optB88-vdW": [9.2, 12.1, "at once"], "HSE06-D3(BJ)": [5.6, 9.1, 11.5], "ωB97M-V": [3.4, 7.3, 10.0]}}}, "fastest_reaction_by_r²SCAN+rVV10_at_250_C": {"equation": "O–H* + Hf(NMe₂)₄ → O–Hf(NMe₂)₃* + HNMe₂", "doubts": ["Some of these results are doubtful; see the notes after them."], "sort": "exchange of its NMe₂ with the face's O–H", "lengths_at_its_top_Å": {"O–H, parting": 1.17, "H–N, forming": 1.36, "Hf–O, forming": 2.13}, "reaction_energy_with_the_by_product_in_the_gas_eV": {"r²SCAN+rVV10": -1.2, "rev-vdW-DF2": -0.94, "optB88-vdW": -1.25, "HSE06-D3(BJ)": -1.39, "ωB97M-V": -1.39, "spread": "0.45 eV (37%)"}, "the_same_with_the_product_settled_to_a_lower_form_which_the_rates_do_not_use_eV": {"r²SCAN+rVV10": -2.01, "rev-vdW-DF2": -1.53, "optB88-vdW": -1.86, "HSE06-D3(BJ)": -2.19, "ωB97M-V": -2.36, "spread": "0.83 eV (41%)"}, "desorption_barrier_of_the_by_product_eV": {"r²SCAN+rVV10": 0.82, "rev-vdW-DF2": 0.62, "optB88-vdW": 0.77, "HSE06-D3(BJ)": 0.71, "ωB97M-V": 0.95, "spread": "0.33 eV (40%)"}, "vibrations": "calculated", "log10_prefactor_per_second_at_250_C": 14.0, "notes_on_the_results": {"doubts": ["Another proposed path, which might be lower, came to nothing in DFT.", "On its path the molecule comes near its periodic image, so the values include that contact."]}}, "other_reactions": [{"equation": "Hf(NMe₂)₄ → HfC₈H₂₄N₄(H)*, with what it took from the face in brackets", "doubts": ["Some of these results are doubtful; see the notes after them."], "r²SCAN+rVV10": {"reaction_energy_eV": -2.02}, "notes_on_the_results": {"doubts": ["At 250 °C its product mostly falls back.", "On its path the molecule comes near its periodic image, so the values include that contact.", "Its reaction energy is that of a lower form of the product, to which no way was calculated."]}}, {"equation": "N–H* + Hf(NMe₂)₄ → N–Hf(NMe₂)₃* + HNMe₂", "r²SCAN+rVV10": {"reaction_energy_with_the_by_product_in_the_gas_eV": -1.12, "the_same_with_the_product_settled_to_a_lower_form_which_the_rates_do_not_use_eV": -1.32}}], "notes_on_the_results": {"doubts": ["The bound molecule comes within 2.5 Å of its periodic image, so its energy includes that contact."]}}}, "inhibitor_on_the_clean_surfaces": {"W(110)": {"cell": "1.13 nm², 64 atoms before the gas, 3×3 k-points and 510 eV", "whole_molecule": {"held_by": "10 bonds between its C and the face's W and 1 bond between its N and the face's W", "shortest_distances_Å": {"its C to the face's W": 2.19, "its N to the face's W": 2.28}, "its_most_stretched_bond": "C–C, by 6%", "bader_charge_of_the_bound_molecule_e": -1.12, "binding_energy_eV": {"r²SCAN+rVV10": -3.68, "rev-vdW-DF2": -3.2, "optB88-vdW": -2.91, "spread": "0.77 eV (21%)"}, "vibrations": "calculated", "desorption": {"log10_prefactor_per_second_at_250_C": 19.5, "log10_rate_constant_per_second": {"r²SCAN+rVV10": [-24.6, -16.1, -10.4], "rev-vdW-DF2": [-18.8, -11.5, -6.5], "optB88-vdW": [-15.3, -8.7, -4.2], "spread": [9.3, 7.4, 6.2]}}}, "fastest_reaction_by_r²SCAN+rVV10_at_250_C": {"equation": "aniline → NHPh* + H*, by N–H scission", "doubts": ["Some of these results are doubtful; see the notes after them."], "sort": "scission of its N–H bond", "lengths_at_its_top_Å": {"N–H, parting": 1.38}, "bader_charge_of_the_gas's_atoms_at_its_end_e": -1.82, "reaction_energy_eV": {"r²SCAN+rVV10": -3.94, "rev-vdW-DF2": -3.4, "optB88-vdW": -3.14, "spread": "0.80 eV (20%)"}, "vibrations": "calculated", "log10_prefactor_per_second_at_250_C": 13.5, "notes_on_the_results": {"doubts": ["By r²SCAN+rVV10 at 250 °C its H could return within a second, so its rate holds only if that H is carried off.", "Its reaction energy is that of a lower form of the product, to which no way was calculated."]}}, "other_reactions": [{"equation": "aniline → C₆H₆N* + H*, by C–H scission", "r²SCAN+rVV10": {"reaction_energy_eV": -3.82}}]}, "nitrided HfO₂": {"cell": "1.06 nm², 128 atoms before the gas, 1×1 k-points and 540 eV", "whole_molecule": {"held_by": "1 bond between its N and the face's Hf and 1 hydrogen bond between its H and the face's O", "shortest_distances_Å": {"its N to the face's Hf": 2.55, "its H to the face's O": 2.04}, "bader_charge_of_the_bound_molecule_e": 0.04, "binding_energy_eV": {"r²SCAN+rVV10": -1.02, "rev-vdW-DF2": -0.82, "optB88-vdW": -0.99, "HSE06-D3(BJ)": -1.09, "ωB97M-V": -1.11, "spread": "0.29 eV (28%)"}, "vibrations": "calculated", "desorption": {"log10_prefactor_per_second_at_250_C": 17.8, "log10_rate_constant_per_second": {"r²SCAN+rVV10": [7.1, 9.2, 10.6], "rev-vdW-DF2": [9.5, 11.1, 12.1], "optB88-vdW": [7.5, 9.5, 10.8], "HSE06-D3(BJ)": [6.2, 8.5, 9.9], "ωB97M-V": [6.1, 8.3, 9.8], "spread": [3.4, 2.8]}}}, "fastest_reaction_by_r²SCAN+rVV10_at_250_C": {"equation": "NH₂* + aniline → NHPh* + NH₃", "doubts": ["Its top is the highest structure on the lowest way through all that DFT's search calculated, and may be no true saddle.", "Some of these results are doubtful; see the notes after them."], "sort": "condensation of its N–H with the face's N–H group", "lengths_at_its_top_Å": {"N–H, parting": 1.39, "H–N, forming": 1.23, "Hf–N, forming": 2.32}, "the_same_with_the_product_settled_to_a_lower_form_which_the_rates_do_not_use_eV": {"r²SCAN+rVV10": -0.03, "rev-vdW-DF2": 0.01, "optB88-vdW": -0.08, "HSE06-D3(BJ)": -0.16, "ωB97M-V": -0.08, "spread": "0.17 eV"}, "vibrations": "calculated", "log10_prefactor_per_second_at_250_C": 13.1, "notes_on_the_results": {"doubts": ["An approximate top stands in for its transition state, so its rate is rough."]}}, "other_reactions": [{"equation": "aniline → NHPh* + H*, by N–H scission", "r²SCAN+rVV10": {"reaction_energy_eV": -0.46}, "notes_on_the_results": {"doubts": ["At 250 °C its product mostly falls back."]}}]}}, "inhibitor_layers": {"W(110)": {"form": "a layer of C₆H₆N from aniline, held by N–W and C–W bonds (aniline → C₆H₆N* + ½ H₂)", "molecules_in_the_cell": 4, "molecules_per_nm2": 2.7, "height_Å": 3.5, "bonds_to_the_face": {"N–W": {"for_each_molecule": 2.0, "mean_Å": 2.21}, "C–W": {"for_each_molecule": 6.0, "mean_Å": 2.4}}, "share_of_the_face_hidden_from_above": 0.9, "widest_opening_from_above_Å": 1.9, "widest_opening_with_one_missing_Å": 4.2, "energy_of_adding_the_first_eV": {"r²SCAN+rVV10": -3.16, "rev-vdW-DF2": -2.84, "optB88-vdW": -2.62, "spread": "0.54 eV (17%)"}, "loss_by_H₂O": {"equation": "C₆H₆N* + H₂O → aniline + OH*", "doubts": ["Some of these results are doubtful; see the notes after them."], "note": "In r²SCAN+rVV10 its top is crossed far faster than this, and the rate is set by the escape of what leaves.", "vibrations": "calculated", "notes_on_the_results": {"doubts": ["The layer is crowded, in that its weakest molecule gains 1.6 eV less than a lone one in r²SCAN+rVV10. Any one molecule's loss can relieve that, so a fast loss may only thin the layer."]}}}, "nitrided HfO₂": {"form": "a layer of C₆H₆N from aniline, held by N–Hf bonds, in place of some of the face's NH₂ (aniline + NH₂* → C₆H₆N* + NH₃)", "molecules_in_the_cell": 4, "molecules_per_nm2": 3.8, "height_Å": 5.1, "bonds_to_the_face": {"N–Hf": {"for_each_molecule": 2.0, "mean_Å": 2.28}}, "share_of_the_face_hidden_from_above": 0.88, "widest_opening_from_above_Å": 0.9, "widest_opening_with_one_missing_Å": 4.9, "face's_protons_left_in_the_cell": {"O–H": 4}, "energy_of_adding_the_first_eV": {"r²SCAN+rVV10": -0.04, "rev-vdW-DF2": 0.01, "optB88-vdW": -0.08, "HSE06-D3(BJ)": -0.16, "ωB97M-V": -0.08, "spread": "0.17 eV"}, "loss_by_heat": {"equation": "C₆H₆N* + H* → aniline", "note": "In r²SCAN+rVV10 its top is crossed far faster than this, and the rate is set by the escape of what leaves.", "reaction_energy_with_the_by_product_adsorbed_eV": {"r²SCAN+rVV10": 0.03, "rev-vdW-DF2": -0.06, "optB88-vdW": -0.12, "HSE06-D3(BJ)": 0.1, "ωB97M-V": -0.03, "spread": "0.22 eV"}, "reaction_energy_with_the_by_product_in_the_gas_eV": {"r²SCAN+rVV10": 1.73, "rev-vdW-DF2": 1.43, "optB88-vdW": 1.64, "HSE06-D3(BJ)": 1.88, "ωB97M-V": 1.82, "spread": "0.45 eV (26%)"}, "vibrations": "calculated", "log10_rate_per_molecule_per_second": {"r²SCAN+rVV10": [-1.4, 4.8], "rev-vdW-DF2": [1.6, 4.7, 6.8], "optB88-vdW": [-1.7, 2.1, 4.6], "HSE06-D3(BJ)": [-3.1, 1.0, 3.7], "ωB97M-V": [-2.9, 1.1, 3.8]}}}}, "precursor_on_a_full_layer": {"W(110)": {"cell": "1.48 nm², with 136 atoms in the slab and its layer, 2×2 k-points and a cutoff of 510 eV", "whole_molecule": {"held_by": "no bond or hydrogen bond, going by distances", "shortest_distances_Å": {"its H to an inhibitor's H": 2.1}, "height_of_its_Hf_above_the_undisturbed_layer's_highest_heavy_atom_Å": 1.7, "bader_charge_of_the_bound_molecule_e": -0.01, "binding_energy_eV": {"r²SCAN+rVV10": -0.97, "rev-vdW-DF2": -0.82, "optB88-vdW": -1.12, "spread": "0.30 eV (31%)"}, "vibrations": "estimated", "desorption": {"log10_prefactor_per_second_at_250_C": 19.1, "log10_rate_constant_per_second": {"r²SCAN+rVV10": [8.8, 10.8, 12.1], "rev-vdW-DF2": [10.6, 12.3, "at once"], "optB88-vdW": [7.1, 9.4, 11.0], "spread": [3.5, 2.9, null]}}}, "fastest_reaction_by_r²SCAN+rVV10_at_250_C": {"equation": "Hf(NMe₂)₄ → C₈H₂₃HfN₄* + H*, by C–H scission", "doubts": ["Some of these results are doubtful; see the notes after them."], "sort": "scission of one of its C–H bonds", "lengths_at_its_top_Å": {"C–H, parting": 1.63}, "reaction_energy_eV": {"r²SCAN+rVV10": -0.86, "rev-vdW-DF2": -0.47, "optB88-vdW": -0.64, "spread": "0.39 eV (45%)"}, "vibrations": "estimated", "log10_prefactor_per_second_at_250_C": 11.6, "notes_on_the_results": {"doubts": ["By r²SCAN+rVV10 at 250 °C its H could return within a second, so its rate holds only if that H is carried off.", "Its saddle wasn't followed down to the reactants and the products.", "The search moved inhibitors by up to 1.9 Å across the face, and the energies include that. No barrier to those moves was calculated, so the layer may block more than this shows."]}}, "other_reactions": [{"equation": "Hf(NMe₂)₄ → Hf(NMe₂)₃* + NMe₂*", "doubts": ["Some of these results are doubtful; see the notes after them."], "r²SCAN+rVV10": {"reaction_energy_eV": -0.54}, "notes_on_the_results": {"doubts": ["At 250 °C its product mostly falls back.", "The search moved inhibitors by up to 2.3 Å across the face, and the energies include that. No barrier to those moves was calculated, so the layer may block more than this shows."]}}, {"equation": "[C₆H₅N]H* + Hf(NMe₂)₄ → [C₆H₅N]Hf(NMe₂)₃* + HNMe₂, where the inhibitor's group is in square brackets", "r²SCAN+rVV10": {"reaction_energy_with_the_by_product_in_the_gas_eV": -0.62}}]}, "nitrided HfO₂": {"note": "These take the layer as given, though r²SCAN+rVV10 doesn't show it to stay at 250 or 350 °C.", "cell": "1.06 nm², with 168 atoms in the slab and its layer, 1×1 k-points and a cutoff of 540 eV", "not_searched": ["The layer leaves no site for exchange of its NMe₂ with the face's N–H.", "The clean face's reaction Hf(NMe₂)₄ → HfC₈H₂₄N₄(H)*, with what it took from the face in brackets wasn't searched here."], "whole_molecule": {"held_by": "no bond or hydrogen bond, going by distances", "shortest_distances_Å": {"its Hf to an inhibitor's H": 3.01}, "height_of_its_Hf_above_the_undisturbed_layer's_highest_heavy_atom_Å": 3.1, "bader_charge_of_the_bound_molecule_e": 0.0, "binding_energy_eV": {"r²SCAN+rVV10": -0.62, "rev-vdW-DF2": -0.47, "optB88-vdW": -0.8, "HSE06-D3(BJ)": -0.66, "ωB97M-V": -0.76, "spread": "0.33 eV (53%)"}, "vibrations": "estimated", "desorption": {"log10_rate_constant_per_second": {"r²SCAN+rVV10": ["at once", "at once", "at once"], "rev-vdW-DF2": ["at once", "at once", "at once"], "optB88-vdW": [10.9, 12.5, "at once"], "HSE06-D3(BJ)": [12.6, "at once", "at once"], "ωB97M-V": [11.4, 12.9, "at once"]}}}}}, "precursor_on_a_layer_with_one_molecule_missing": {"W(110)": {"cell": "1.48 nm², with 123 atoms in the slab and its layer, 2×2 k-points and a cutoff of 510 eV", "whole_molecule": {"held_by": "hydrogen bonding of its N to an inhibitor's H", "shortest_distances_Å": {"its N to an inhibitor's H": 2.35}, "height_of_its_Hf_above_the_undisturbed_layer's_highest_heavy_atom_Å": 2.6, "bader_charge_of_the_bound_molecule_e": -0.05, "binding_energy_eV": {"r²SCAN+rVV10": -1.08, "rev-vdW-DF2": -0.88, "optB88-vdW": -1.17, "spread": "0.29 eV (27%)"}, "vibrations": "estimated", "desorption": {"log10_prefactor_per_second_at_250_C": 19.1, "log10_rate_constant_per_second": {"r²SCAN+rVV10": [7.6, 9.8, 11.3], "rev-vdW-DF2": [10.0, 11.7, 12.9], "optB88-vdW": [6.4, 8.9, 10.5], "spread": [3.6, 2.8, 2.4]}}}, "fastest_reaction_by_r²SCAN+rVV10_at_250_C": {"equation": "[C₆H₅N]H* + Hf(NMe₂)₄ → [C₆H₅N]Hf(NMe₂)₃* + HNMe₂, where the inhibitor's group is in square brackets", "sort": "an attack at the inhibitor's own N–H", "lengths_at_its_top_Å": {"N–H, parting": 1.43, "H–N, forming": 1.23, "Hf–N, forming": 3.92}, "reaction_energy_with_the_by_product_in_the_gas_eV": {"r²SCAN+rVV10": -1.25, "rev-vdW-DF2": -0.98, "optB88-vdW": -1.15, "spread": "0.27 eV (22%)"}, "desorption_barrier_of_the_by_product_eV": "The products lie under 0.1 eV higher apart than where the path ended, which may be a strained state.", "vibrations": "estimated", "log10_prefactor_per_second_at_250_C": 11.6}, "other_reactions": [{"equation": "Hf(NMe₂)₄ → C₈H₂₃HfN₄* + H*, by C–H scission", "r²SCAN+rVV10": {"reaction_energy_eV": -1.73}}]}, "nitrided HfO₂": {"note": "These take the layer as given, though r²SCAN+rVV10 doesn't show it to stay at 250 or 350 °C.", "cell": "1.06 nm², with 158 atoms in the slab and its layer, 1×1 k-points and a cutoff of 540 eV", "not_searched": ["The clean face's reaction Hf(NMe₂)₄ → HfC₈H₂₄N₄(H)*, with what it took from the face in brackets wasn't searched here."], "whole_molecule": {"held_by": "no bond or hydrogen bond, going by distances", "shortest_distances_Å": {"its H to the face's Hf": 2.75}, "height_of_its_Hf_above_the_undisturbed_layer's_highest_heavy_atom_Å": 0.7, "bader_charge_of_the_bound_molecule_e": 0.0, "binding_energy_eV": {"r²SCAN+rVV10": -1.01, "rev-vdW-DF2": -0.79, "optB88-vdW": -1.27, "HSE06-D3(BJ)": -1.14, "ωB97M-V": -1.19, "spread": "0.48 eV (48%)"}, "vibrations": "estimated", "desorption": {"log10_prefactor_per_second_at_250_C": 19.1, "log10_rate_constant_per_second": {"r²SCAN+rVV10": [8.4, 10.4, 11.8], "rev-vdW-DF2": [11.0, 12.6, "at once"], "optB88-vdW": [5.3, 8.0, 9.8], "HSE06-D3(BJ)": [6.9, 9.2, 10.8], "ωB97M-V": [6.2, 8.7, 10.3], "spread": [5.7, 4.6, null]}}}, "other_reactions": [{"equation": "O–H* + Hf(NMe₂)₄ → O–Hf(NMe₂)₃* + HNMe₂", "r²SCAN+rVV10": {"reaction_energy_with_the_by_product_in_the_gas_eV": -0.66}, "notes_on_the_results": {"doubts": ["In DFT its products didn't keep the equation's bonds while they lay together on the surface, so only their energy apart is given."]}}]}}, "comparison": {"about": "These are calculated steps on ideal slabs, and no forecast of whether or where a film grows, even where the methods agree. A rule that we built on such steps called 22 of 50 published cases of selective deposition rightly (44%), where always saying “no selectivity” gets 25. What follows comes from the same states as the rates above. The precursor's uptake is how often an empty site gains it for at least a second. Where the bound molecule stays that long, every collision is assumed to count, less any that a calculated saddle before that state turns back. Otherwise it's the collisions times the chance of its likeliest reaction that leaves its central atom there. It has a range where a product can fall back or carry that atom off, or where the whole molecule, if it ignored its neighbours, would fill most sites but leaves within a second, as the further step that uses that state up takes a second or no time. Where r²SCAN+rVV10 has a by-product leave within that second, its calculated exit is the further step, and gives no range. By our own criterion the inhibitor stays where a lone molecule takes the layer's form within 100 s at 100 Pa, and then can't return to the gas within a second. A form that loses an H to a metal, or an acidic one to a bare metallic nitride's N or a metal's adsorbed O (whose hop to the metal is assumed), stays instead unless it's over 0.2 eV uphill in free energy, with that H adsorbed or gone as H₂ at 0.1 Pa, and always where we lack the H's energy. The layer is then taken to be complete, unless heat removes one of its molecules, or takes one over the top of a scission on a metal (other than a β hydrogen's), within a second, which may only thin it, and the precursor then has no rate. Nor has it where a form that wouldn't last crosses such a top, or loses one of two fragments other than H, sooner than it returns to the gas. Otherwise, where no form stays the surface is taken to be clean, though a few molecules may still break there, and where only another form does, whose layer wasn't calculated, the precursor has no rate. A layer is full by our own cut-off on what a further molecule gains, and a missing molecule's site is as it was before the inhibitor came. Further bonds, cross-links and reactions of a molecule's leftover ligands are left out, and only a few sorts of loss were searched. A form that has given off a by-product is assumed not to return, though on a hydroxylated oxide it might, by taking a neighbouring OH's proton.", "the_inhibitor's_fate": {"W(110)": {"note": "These leave out its decomposition, which has no calculated rate.", "r²SCAN+rVV10": ["stays unless it decomposes", "stays unless it decomposes", "stays unless it decomposes"], "rev-vdW-DF2": ["stays unless it decomposes", "stays unless it decomposes", "stays unless it decomposes"], "optB88-vdW": ["stays unless it decomposes", "stays unless it decomposes", "stays unless it decomposes"]}, "nitrided HfO₂": {"r²SCAN+rVV10": ["stays", "thins or decomposes", "thins or decomposes"], "rev-vdW-DF2": ["thins or decomposes", "thins or decomposes", "thins or decomposes"], "optB88-vdW": ["stays but takes a proton back", "thins or decomposes", "thins or decomposes"], "HSE06-D3(BJ)": ["stays", "thins or decomposes", "thins or decomposes"], "ωB97M-V": ["stays but takes a proton back", "thins or decomposes", "thins or decomposes"]}}, "log10_of_the_precursor's_uptake_on_W(110)_over_that_on_nitrided HfO₂": {"without the inhibitor": {"r²SCAN+rVV10": [0.0, 0.0, 0.3], "rev-vdW-DF2": [1.5, 3.1, 4.2], "optB88-vdW": [0.0, 0.1, 1.2], "spread": [1.5, 3.1, 3.9]}}, "at_250_C": {"the inhibitor": "By r²SCAN+rVV10, on W(110) the inhibitor stays unless it decomposes, and on nitrided HfO₂ it thins or decomposes. On W(110) no rate is given for the layer's loss by heat. On nitrided HfO₂ the inhibitor's own barrier is rough, as its top is no saddle. On nitrided HfO₂ heat removes a better-held molecule of the layer in about 10^-2 s (C₆H₆N* + H* → aniline, +1.7 eV). What that leaves can differ from the calculated gap.", "without the inhibitor": "By r²SCAN+rVV10, on W(110) the precursor binds by 4.0 eV and stays, and is assumed to be taken up at every collision, which is an upper limit, as any barrier on its way in is left out. On nitrided HfO₂ the precursor is taken up by reacting (O–H* + Hf(NMe₂)₄ → O–Hf(NMe₂)₃* + HNMe₂), at about 10^4 s⁻¹. Its calculated uptake is within tenfold on the two by r²SCAN+rVV10 and optB88-vdW, but at least tenfold faster on W(110) by rev-vdW-DF2. It's over 1 s⁻¹ on both by all 3 methods."}}}